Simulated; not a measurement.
{"property": "migration barrier of a dopant or an impurity", "host": "GaAs", "host_structure": "zinc-blende", "guest": "Pt", "defect": "interstitial Pt", "charge": 0, "unpaired_electrons": 0, "choice_of_charge": "A rough first look in r²SCAN tried the charges +2, +1 and 0, and set aside +2, for which it had no lowest form that held its carriers. This one was taken as the lowest of the rest over part of the gap. It needn't be the stable one at a given Fermi level.", "definition": "The highest point of the lowest path that was found on which the guest can travel without end in at least one direction, counted from the defect's lowest form (a form is a relaxed local minimum), at a fixed charge and spin. As for diffusion in equilibrium, the path needn't pass through that form, though a guest that starts there has to get out of it first. The guest may take a host atom's site while that atom stays beside it (within 3.3 Å for the lowest form, unless the path has a lower one, and about 4.7 Å on the way, or 0.3 Å more in the larger cell). It leaves out the energy to form the defect, and any trapping at others.", "method": "Plane-wave PAW DFT in our DFT code, on the host's r²SCAN lattice, with the supercell fixed and all atoms free. Forms were relaxed from many starts and joined by climbing-image elastic bands, in r²SCAN at 420 eV, in 64 sites with 2×2×2 k-points. The search then went on from its low forms and hops in 216 sites with one mean-value k-point. In all it took 53 relaxations and 18 bands in r²SCAN. r²SCAN's barrier is from single points on the deciding structures, at 520 eV with 2×2×2 k-points. HSE06's adds to each of those the change from r²SCAN to HSE06 in the 64-site cell, where both relaxed the forms and the bands. HSE06 had no search of its own. The barrier has no spin polarisation. Single points at 420 eV, with the searches' k-points, then tested the lowest form and the highest saddle against r²SCAN's triplet and, if that lay under 2.5 eV above, against a start with opposite spins. Warnings about magnetism can come from those. There is no zero-point, thermal, spin–orbit or added dispersion term.", "known_errors": "Against measured barriers of interstitials, r²SCAN missed 13 in covalent semiconductors, mostly silicon, by 0.11 eV on average (at worst 0.75 too low); 5 of H, Li and He in TiO₂, SnO₂ and In₂O₃ by 0.42 eV on average (at worst 1.15 too low); and 10 loosely measured ones, most in nitrides, by 0.43 eV on average (at worst 1.15 too low). HSE06 did about as well. None was of a halogen or in HfO₂, ZrO₂ or Al₂O₃, and a measured barrier can include trapping or be along a harder direction. The search can miss a lower form or path. A second one, with other random starts and twice the effort, moved 3 of 97 barriers by over 0.1 eV. VASP, on the same structures, came within 0.02 eV of 18 r²SCAN barriers of closed-shell defects in hosts with a gap, on average, and 0.11 at worst.", "migration_barrier_eV": {"r2SCAN": 0.56, "HSE06": 0.53}, "r2SCAN_barrier_is_for_travel": "in all three dimensions", "directions": {"about": "These are r²SCAN's as relaxed, and those by extent count from form A. Directions and planes are in the conventional cell, and stand for their equivalents, which together may span more dimensions than one path does. All but the lowest had a lighter search, and so are upper bounds.", "r2SCAN_barriers_by_extent_of_travel_eV": {"in all three dimensions": 0.57}}, "path": {"about": "Structures and energies here are r²SCAN's as relaxed, before the final single points, and energies count from form A. A letter stands for all of a form's copies by symmetry, and a hop may be taken either way. Up to five of the lowest forms are listed, with those on the path. Other atoms than those named may lie well off their sites.", "forms": {"A": {"r2SCAN_energy_eV": 0.0, "is": "Pt between the sites. Nearest to the guest are 3 Ga at 2.47 to 2.49 Å and 3 As at 2.51 to 2.53 Å."}, "B": {"r2SCAN_energy_eV": 0.99, "is": "Pt on a site of Ga, with a displaced Ga atom 2.4 Å from it. Nearest to the guest are 1 Ga at 2.37 Å and 4 As at 2.47 Å."}}, "hops": [{"hop": 1, "between": ["A", "A"], "largest_moves": "Pt by 2.0 Å", "r2SCAN_energies_along_it_eV": [0.0, 0.2, 0.57, 0.37, 0.07, 0.0], "is_the_highest": true}, {"hop": 2, "between": ["A", "A"], "largest_moves": "Pt by 1.9 Å", "r2SCAN_energies_along_it_eV": [0.0, 0.11, 0.4, 0.23, 0.03, 0.0]}], "a_sequence_of_hops_that_repeats": [1, 2], "at_the_highest_saddle": "Nearest to the guest are 2 Ga at 2.42 to 2.47 Å, 1 As at 2.52 Å, 2 Ga at 2.68 Å and 4 As at 2.88 to 2.98 Å."}, "r2SCAN_as_relaxed_by_sites_in_the_supercell_eV": {"64": 0.57, "216": 0.57, "64, for the larger cell's form and saddle": 0.57}, "structures": {"about": "The cells are the host's r²SCAN ones. The atoms are those within 4.5 Å of the guest, in Å from it, as r²SCAN relaxed them. The saddle needn't lie beside the lowest form.", "space_group": "F-43m (216)", "conventional_cell_ang": [[5.667, 0.0, 0.0], [0.0, 5.667, 0.0], [0.0, 0.0, 5.667]], "supercell_ang": [[0.0, 0.0, 17.001], [17.001, 0.0, 0.0], [0.0, 17.001, 0.0]], "lowest_form": ["Pt 0.00 0.00 0.00", "Ga 0.72 -2.25 0.72", "Ga -2.26 0.74 0.72", "Ga 0.72 0.74 -2.27", "As 2.27 -0.74 -0.79", "As -0.78 -0.75 2.27", "As -0.76 2.28 -0.78", "As 2.08 2.10 2.08", "Ga -2.11 -2.10 -2.12", "Ga 0.69 0.71 3.56", "Ga 3.56 0.71 0.68", "Ga 0.69 3.58 0.68", "As -0.73 -3.59 -0.73", "As -3.60 -0.71 -0.73", "As -0.73 -0.71 -3.61"], "highest_saddle": ["Pt 0.00 0.00 0.00", "Ga -1.53 -1.53 -1.08", "Ga 1.58 1.58 -1.05", "As 0.05 0.05 -2.51", "Ga -1.33 1.44 1.83", "Ga 1.43 -1.33 1.83", "As -2.84 0.00 0.43", "As 0.00 -2.85 0.43", "As 2.94 0.09 0.44", "As 0.09 2.95 0.44", "As 0.05 0.05 3.34", "Ga -1.40 1.49 -3.83", "Ga 1.49 -1.40 -3.83"]}, "warnings_in_any_run_including_those_set_aside": {"cutoff_below_recommended": "The cutoff of 420 eV is below the recommended 500 eV.", "lost_moment": "An atom or the cell lost its initial magnetic moment.", "neb_end_point": "The last end point has a residual force of 0.0521 eV/Å, so the barrier from this end point is underestimated."}, "run_times": ["a first look at one charge, with several r²SCAN relaxations side by side, in our DFT code (65 atoms): 1,042 s on 16 vCPUs (AMD EPYC).", "a stretch of the search, which is many r²SCAN relaxations and elastic bands, in our DFT code, 2 runs (65 atoms): 1,483 to 6,137 s each on 16 vCPUs (AMD EPYC).", "r²SCAN single point, in our DFT code, 2 runs (65 atoms): 91 to 100 s each on 16 vCPUs (AMD EPYC).", "a stretch of the search, which is many r²SCAN relaxations and elastic bands, in our DFT code (217 atoms): 2,889 s on 32 vCPUs (AMD EPYC).", "r²SCAN single point, at the higher cutoff and on the finer mesh, in our DFT code, 3 runs (217 atoms): 600 to 623 s each on 16 vCPUs (AMD EPYC).", "relaxations in r²SCAN and then in HSE06, in our DFT code (65 atoms): 357 s on 16 vCPUs (AMD EPYC).", "elastic bands in r²SCAN and then in HSE06, with their ends' relaxations, in our DFT code, 2 runs (65 atoms): 1,209 to 1,545 s each on 16 vCPUs (AMD EPYC).", "HSE06 single point, in our DFT code (65 atoms): 241 s on 16 vCPUs (AMD EPYC).", "r²SCAN single points that test a closed shell against spin-polarised states, in our DFT code (217 atoms): 733 s on 32 vCPUs (AMD EPYC).", "r²SCAN and HSE06 single points that test a closed shell against spin-polarised states, in our DFT code, 2 runs (65 atoms): 1,655 to 1,917 s each on 16 vCPUs (AMD EPYC)."]}